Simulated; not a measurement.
{"formula": "Rb2Na3ReO6", "space_group": "C2/m", "property": "point defect", "of": {"defect": "Na vacancy", "site": ["Na", "2a", 0, 0, 0]}, "method": {"name": "r²SCAN supercell at one k-point, searched from several starting structures in PBEsol, corrected for its size, and set against HSE06's band edges", "program": "VASP 6.6.1, with our DFT code for the band edges and the permittivity, and pydefect 0.10.1 for the correction"}, "notes": ["The band edges are HSE06's, by our DFT code, 3.5 eV apart. Aligned by the mean electrostatic potential, HSE06's valence-band top lies 0.73 eV below r²SCAN's, and its conduction-band bottom 0.31 eV above r²SCAN's, whose gap is 2.50 eV with the supercell's settings. These values leave out spin–orbit coupling, which narrows the ground state's gap by 0.05 eV. Unless it is said below, a deep level stays put while those edges move, so its depth changes by that edge's shift.", "The remaining notes are on the crystal's structure and ground state.", "The gap in r²SCAN is typically 20 to 30% too narrow, by our tests."], "caution": "Some of these results are doubtful; see the notes after them.", "values": {"stable_charges": null, "transition_levels": null, "formation_energy_with_fermi_level_at_valence_band_top_eV": null, "formation_energy_with_fermi_level_in_mid_gap_eV": null}, "structure": {"cell": {"a": 5.78, "b": 10.392, "c": 6.466, "beta": 115.15}, "sites": [["Rb", "4g", 0, 0.3251, 0], ["Na", "2a", 0, 0, 0], ["Na", "4h", 0, 0.1659, 0.5], ["Re", "2d", 0, 0.5, 0.5], ["O", "4i", 0.3033, 0, 0.6673], ["O", "8j", 0.2179, 0.371, 0.6952]], "relaxed_in": "r²SCAN", "starting_structure": "a calculated one from the Open Quantum Materials Database"}, "ground_state": {"method": "r²SCAN", "program": "our DFT code", "energy_above_hull_meV_per_atom": 43, "magnetic_order": "none"}, "notes_on_the_results": {"notes": ["Charges from +3 to −1 were calculated, in a supercell of 48 atoms whose images lie 9.6 Å apart. There, at one mean-value k-point, away from Γ, VASP relaxed 14 defect structures with PBEsol, and then, with r²SCAN, the best at each charge that the defect held. A relaxation stops, often at its first step in the second functional, once it is predicted to gain under 4 meV more in the first or 8 meV in the second, and that gain is counted. One that runs out of steps may have up to 50 meV left. The size correction (after Kumagai and Oba) uses a static permittivity of 10.0 to 17.6 by axis. Of two sites it is on the one that is lowest at a charge of −1, by 0.86 eV in PBEsol. Its other charges were started only there, and on another site its levels may differ.", "The defect's levels aren't settled, since at a charge of +3 the whole cell rearranged. Started from the same rearrangement, the perfect supercell gains nothing that matters in PBEsol, so the rearrangement is the defect's own, and reaches too far for this cell.", "The study goes on without counting those runs of the defect, so none of the numbers below is settled. As the Fermi level rises through the gap, the defect's charge goes from +3 to +2, then 0, then −1. (+3/+2) lies 0.78 eV above the valence-band top and 2.76 eV below the conduction-band bottom. (+2/0) isn't settled: it comes out 0.82 eV above the valence-band top and 2.72 eV below the conduction-band bottom, but would move towards the trapped hole's level by as much as that one is too deep, divided by its change of charge. The crossing (+2/−1) doesn't depend on that, and lies 0.98 eV above the valence-band top. (0/−1) lies 1.30 eV above the valence-band top and 2.24 eV below the conduction-band bottom: its hole traps itself on a single O (one with 2 Na, 2 Rb and 1 Re neighbours). That comes from the closed shell's own orbital, counted from the band edge, which avoids the self-interaction that spreads such a carrier. This level moves with that edge, so HSE06's shift is no part of its depth. A missing state could only deepen the acceptor level.", "At a charge of −1, its 4 nearest O (at first 2.37 Å away) move about 0.2 Å outwards. At a charge of +2, with one unpaired electron and 91% of the atoms' spin on two O, its 4 nearest O (at first 2.37 Å away) move by up to 0.3 Å outwards and 0.6 Å inwards, and two O have formed a bond of 1.50 Å. At a charge of +3, its 4 nearest O (at first 2.37 Å away) move about 0.55 Å inwards, and 4 atoms have between them formed 2 O–O bonds of 1.49 Å. At a charge of 0 the defect has the trapped hole. 67% of its orbital is on one O, with 21% on another O nearby. The first O's bond to Re, of 1.87 Å, lengthens by 0.16 Å, its 2 bonds to Na, of 2.37 to 2.42 Å, lengthen by 0.09 Å, and its 2 bonds to Rb, of 2.79 to 2.84 Å, lengthen by 0.09 Å.", "Formation energy, not settled: 0.73 eV with the Fermi level in mid-gap (−1.21 eV at the valence-band top and −1.04 eV at the conduction-band bottom), under the conditions of growth that favour the defect most, with a chemical potential, counted from the element at 0 K, of −1.58 eV for Na, in equilibrium with O₂ gas at 1000 K and 1 bar, solid Na₅ReO₆ from the Materials Project, solid Rb₅ReO₆ (structure by analogy) and solid Rb₃ReO₅ (structure by analogy). Under the conditions that favour it least, it costs 1.21 eV more. Where the energy is below zero, the defect would form until it had moved the Fermi level. These energies put the crystal 43 meV per atom above its competing phases of other formulas, so it is taken as level with them, which narrows the chemical potentials' range or fixes them.", "At a charge of 0 the defect can capture an electron from the conduction-band bottom, which frees 2.24 eV. Its luminescence isn't settled, since its levels aren't, so these numbers are only for information. The atoms then move, by 3.9 amu^½ Å in mass-weighted distance, and give 1.50 eV to phonons, so the emission peaks at 0.75 eV. Of that relaxation, 0.45 eV is the correction for the cell's size, mostly for the ions' polarisation beyond it. The motion and its forces are only those within the cell. By the forces that set off that motion, the phonons' mean energy is 50 meV, and so the Huang–Rhys factor is 30. That makes the band 0.65 eV wide at half its height in the cold, and 0.75 eV at 300 K. The two states' parabolas cross 0.09 eV up, which is the classical barrier to capture without light. Any error in HSE06's gap passes into these energies.", "At a charge of +3 at least one starting structure didn't settle, or rearranged the whole cell, and is left out.", "These further numbers aren't settled. Another state at a charge of +3 isn't counted, since the whole cell rearranged. If it is counted, then by r²SCAN's own states, at +3, +2, +1, 0 and −1, without the trapped one, (+3/−1) lies 1.06 eV above the valence-band top."], "on_the_method": {"known_error": "This sort of defect wasn't checked systematically, but donors' levels deeper than 0.1 eV were 0.4 eV from measured ones on average, and anion vacancies' 0.6 eV; formation energies were 0.5 eV off for Schottky and Frenkel pairs, nearly all in halides, and a like calculation of neutral oxygen vacancies was 0.8 eV off."}}, "run_times": {"this_property": ["Our DFT code, r²SCAN single point (12 atoms, 4×4×4 k-mesh): 11 s on 4 vCPUs (Intel Xeon).", "Our DFT code, HSE06 single point (12 atoms, 4×4×4 k-mesh): 22 s on 16 vCPUs (AMD EPYC).", "Our DFT code, r²SCAN single point with band energies (12 atoms, 5×5×5 k-mesh, bands at 4 k-points): 13 s on 4 vCPUs (Intel Xeon).", "Our DFT code, r²SCAN DFPT Γ-point phonons, permittivity and Born charges with their ground state (12 atoms, 100 k-points, further k-points of its own for the field's response): 41 s on 16 vCPUs (Intel Xeon).", "pydefect, finite-size charge corrections, 22 runs: 2 to 3 s each on 4 vCPUs (AMD EPYC), summing to 49 s.", "Its runs, timed or not, include those on the perfect crystal, and any on an element, but not those behind its hull of competing phases."]}}